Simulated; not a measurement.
{"formula": "BaCoAs2", "space_group": "Fmm2", "property": "plasma frequency and Fermi velocity", "method": {"name": "r²SCAN", "program": "The DFT code and BoltzTraP2 26.3.1", "known_error": "In our tests on 28 metals, its plasma frequencies missed the measured ones by 13% in the median and were mostly too high, most of all in the magnets Fe and FeSn, at 1.7 and 2.6 times the measured."}, "notes": ["BoltzTraP2 interpolated the bands from 264 irreducible k-points. The sums over the Fermi surface are at 300 K, without spin–orbit coupling. The plasma frequency is Drude's, unscreened. All electrons are taken to have one mean free path λ, which isn't calculated. Correlations that make electrons heavier are left out.", "These are the figures of the magnetic order that is given, and can change much with that order.", "The remaining notes are on the crystal's structure and ground state.", "r²SCAN puts the magnetic metals Cr, Fe and Co too low in energy beside many of their compounds, so one that has been made can seem unstable, most of all where that element is among its competing phases.", "r²SCAN can give a metal moments that are too large, or that the real one lacks, and can choose the wrong order."], "structure": {"cell": {"a": 5.838, "b": 22.782, "c": 5.608}, "sites": [["Ba", "8c", 0, 0.1162, 0], ["Co", "8b", 0.25, 0.25, 0.2484], ["As", "8c", 0, 0.1979, 0.4985], ["As", "8d", 0.2113, 0, 0.2802]], "relaxed_in": "r²SCAN", "starting_structure": "a calculated one from the Alexandria database"}, "values": {"plasma_frequency_eV": 2.29, "rms_fermi_velocity_1e5_m_per_s": 3.48, "resistivity_times_mean_free_path_1e-16_ohm_m2": 34.1, "lowest_plasma_frequency_eV": 0.72, "highest_plasma_frequency_eV": 3.26, "resistivity_times_mean_free_path_along_best_axis_1e-16_ohm_m2": 16.1, "resistivity_times_mean_free_path_along_worst_axis_1e-16_ohm_m2": 277}, "ground_state": {"method": "r²SCAN", "program": "dft", "energy_above_hull_meV_per_atom": 71, "magnetic_order": "antiferromagnetic"}, "notes_on_the_results": {"notes": ["The plasma frequency is 3.26 eV along a, 2.14 along c and 0.72 along b, with a root mean square of 2.29. On their own k-mesh, these sums have 0.39 states per eV and atom at the Fermi level.", "The resistivity times λ is 16.1 × 10⁻¹⁶ Ω m² along a, 45.2 along c and 277 along b, with a harmonic mean of 34.1.", "The remaining notes are on the crystal's structure and ground state.", "Against the structure on which the magnetic orders were first compared, the lowest one's relaxation shifts atoms by up to 0.04 Å."]}, "run_times": {"this_property": ["r²SCAN single point with band energies, 5 runs (16 atoms, 288 k-points, spin-polarised): from 1.9 min (bands at 48 k-points) to 5.6 min (bands at 320 k-points) on 16 vCPUs (Intel Xeon), summing to 20 min.", "BoltzTraP2, band interpolation and Boltzmann transport, 3 runs (16 atoms, 14 bands): from 3 s (48 irreducible k-points) to 4 s (264 irreducible k-points) on 4 vCPUs (AMD EPYC), summing to 10 s.", "Together these used 5.3 vCPU-hours."]}}